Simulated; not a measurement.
{"formula": "C17H21N", "space_group": "P-1", "property": "effective masses", "method": {"name": "r²SCAN+rVV10 without spin–orbit coupling or phonons, as the bare bands' conductivity masses, averaged over each edge's carriers at 300 K", "program": "The DFT code and BoltzTraP2 26.3.1"}, "notes": ["A carrier's mass is the harmonic mean over directions.", "The distance to the next band is the least at one k-point, among the states within 0.1 eV of the edge.", "A density-of-states mass gives the effective density of states at 300 K, and can lie under the conductivity mass where a band isn't parabolic.", "Values are capped at 50 mₑ. A heavier mass is only rough, and the interpolation's noise can make it far too light.", "Coordinates of k are in the reciprocal axes of the conventional cell.", "The remaining notes are on the crystal's structure and ground state.", "In a crystal of molecules, the gap in r²SCAN+rVV10 was typically 35 to 45% narrower than by G₀W₀ in our tests."], "caution": "Some of these results are doubtful; see the notes after them.", "structure": {"cell": {"a": 5.964, "b": 8.592, "c": 13.878, "alpha": 74.02, "beta": 78.48, "gamma": 69.99}, "sites": [["C", "2i", 0.0059, 0.2601, 0.1549], ["C", "2i", 0.0299, 0.2011, 0.8653], ["C", "2i", 0.0281, 0.0875, 0.1776], ["C", "2i", 0.0769, 0.2101, 0.4372], ["C", "2i", 0.0861, 0.7483, 0.2989], ["C", "2i", 0.1307, 0.1528, 0.7622], ["C", "2i", 0.137, 0.2191, 0.5372], ["C", "2i", 0.1736, 0.9662, 0.7781], ["C", "2i", 0.2006, 0.7277, 0.5533], ["C", "2i", 0.2161, 0.6231, 0.8247], ["C", "2i", 0.2254, 0.8064, 0.1191], ["C", "2i", 0.2492, 0.9536, 0.1541], ["C", "2i", 0.2783, 0.6974, 0.4465], ["C", "2i", 0.2956, 0.7752, 0.2221], ["C", "2i", 0.3938, 0.8494, 0.757], ["C", "2i", 0.395, 0.7428, 0.0331], ["C", "2i", 0.4158, 0.6769, 0.781], ["H", "2i", 0.0234, 0.3317, 0.8611], ["H", "2i", 0.099, 0.6111, 0.3169], ["H", "2i", 0.1357, 0.1169, 0.9262], ["H", "2i", 0.1611, 0.3032, 0.1209], ["H", "2i", 0.1567, 0.2886, 0.3732], ["H", "2i", 0.1438, 0.08, 0.4265], ["H", "2i", 0.1609, 0.3441, 0.5309], ["H", "2i", 0.2341, 0.4888, 0.8439], ["H", "2i", 0.2686, 0.8235, 0.5646], ["H", "2i", 0.2694, 0.6118, 0.6096], ["H", "2i", 0.292, 0.1883, 0.7272], ["H", "2i", 0.3005, 0.1204, 0.5621], ["H", "2i", 0.3169, 0.5614, 0.4477], ["H", "2i", 0.3282, 0.8133, 0.9608], ["H", "2i", 0.4075, 0.9926, 0.1201], ["H", "2i", 0.4392, 0.7331, 0.4098], ["H", "2i", 0.4173, 0.6087, 0.0397], ["H", "2i", 0.4121, 0.4156, 0.2342], ["H", "2i", 0.4278, 0.2448, 0.9685], ["H", "2i", 0.4776, 0.7045, 0.2387], ["H", "2i", 0.4514, 0.1068, 0.2766], ["N", "2i", 0.0724, 0.8005, 0.391]], "relaxed_in": "r²SCAN+rVV10", "starting_structure": "a measured one from the Crystallography Open Database"}, "values": {"electron_mass_mₑ": 9.0, "electron_masses_by_direction_mₑ": {"at 10° from a": 4.1, "at 11° from b": 12, "at 3° from the normal to the ab plane": "over 50"}, "electron_density_of_states_mass_mₑ": 13, "effective_density_of_conduction_states_at_300_K_per_cm3": 1.1e+21, "conduction_bottom_at": "zone-boundary point k = (0.5, 0, 0)", "distance_to_the_next_conduction_band_eV": 0.0, "hole_mass_mₑ": 11, "hole_masses_by_direction_mₑ": {"at 20° from b": 5.6, "at 21° from the normal to the bc plane": 9.4, "normal to the ab plane": "over 50"}, "hole_density_of_states_mass_mₑ": 6.7, "effective_density_of_valence_states_at_300_K_per_cm3": 4.4e+20, "valence_top_at": "zone-boundary point k = (0, 0, 0.5)", "distance_to_the_next_valence_band_eV": 0.28}, "ground_state": {"method": "r²SCAN+rVV10", "program": "dft", "energy_above_hull_meV_per_atom": 132, "magnetic_order": "none"}, "notes_on_the_results": {"notes": ["Electrons, whose edge lies at the zone-boundary point k = (0.5, 0, 0): 4.13 mₑ at 10° from a, 12.2 at 11° from b and 110 at 3° from the normal to the ab plane, with a harmonic mean of 9.00. Their density-of-states mass, with all bands and valleys, is 12.8 mₑ. At the edge's own wavevector, the next band lies 0.03 eV higher. Among the states within 0.1 eV of the edge, that vertical distance falls to zero.", "Holes, whose edge lies at the zone-boundary point k = (0, 0, 0.5): 5.62 mₑ at 20° from b, 9.40 at 21° from the normal to the bc plane and 1200 normal to the ab plane, with a harmonic mean of 10.5. Their density-of-states mass, with all bands and valleys, is 6.70 mₑ. At the edge's own wavevector, the next band lies 0.45 eV lower. Among the states within 0.1 eV of the edge, that vertical distance falls to about 0.28 eV.", "HSE06 puts the valence top at Γ, so the holes' masses may differ from these.", "A check of the slopes at some points suggests that the interpolation makes the electrons about 10% too heavy."], "on_the_method": {"known_error": "We have no test on crystals of molecules or on bands as narrow as its electrons' and holes', whose masses depend strongly on the functional, and whose real carriers often hop as small polarons."}}, "run_times": {"this_property": ["r²SCAN+rVV10 single point with band energies, 6 runs (78 atoms, 18 k-points): from 13 s (bands at 1 k-point) to 99 s (bands at 320 k-points) on 16 vCPUs (Intel Xeon), summing to 4.9 min.", "BoltzTraP2, band interpolation and Boltzmann transport (78 atoms, 6 bands, 353 irreducible k-points): 4 s on 4 vCPUs (AMD EPYC).", "Together these used 78 vCPU-minutes."]}}